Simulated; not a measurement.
{"formula": "Sc2Ni12Si7", "space_group": "P-3", "property": "orbital make-up of the electronic states", "method": {"name": "r²SCAN, with Löwdin's projections of the states", "program": "our DFT code", "known_error": "In our tests on 61 crystals, our DFT code and VASP agreed within 0.05 eV on a centre and 1 point on a share nine times in ten, but another choice of orbitals often changes a share by 10 to 60% of itself, and typically moves a centre by 0.1 eV, or by 0.3 for an early metal's d and 0.7 for a metal's p."}, "notes": ["Our DFT code projects the states on free atoms' orbitals, made orthogonal by Löwdin's method, and our own script averages over energy, so counts and shares are approximate.", "A shell's centre is the mean energy of the middle 80% of its filled states, over all its element's atoms, and its marks are the means around their 10% and 90% points. Its count includes its share of the bonds, so a formally empty shell has one too.", "Energies are from the Fermi level, and states are counted down to −12 eV, or −17 for Sc 3d and Si 3p. A shell may have gaps between its marks, so its centre is a mean and needn't be a level. Weight in a distant band can pull a mark far out, and the centre too.", "Densities of states are of both spins, and are converged to about 5%, except beside narrow peaks and in dips. Those at the Fermi level are averaged over about 0.1 eV, so beside a steep edge they take in its tail.", "The rest of the states lies in shells that aren't named, such as most elements' outer s, or in no orbital, as between the atoms. Most metals' empty p shells aren't projected on, so their neighbours' counts and shares take in part of that weight.", "The d shell of Sc is wide enough to take in part of the neighbours' states, so its weight in the filled states and at the Fermi level can be too high."], "values": {"filled_shells": {"Sc 3d": {"electrons_per_atom": 2.0, "centre_eV": -2.56, "lower_mark_eV": -7.0, "upper_mark_eV": -0.4}, "Ni 3d": {"electrons_per_atom": 8.9, "centre_eV": -2.53, "lower_mark_eV": -4.4, "upper_mark_eV": -1.2}, "Si 3p": {"electrons_per_atom": 3.1, "centre_eV": -4.38, "lower_mark_eV": -6.7, "upper_mark_eV": -1.4}}, "states_at_the_fermi_level_per_eV_per_atom": 0.29, "mean_states_per_eV_per_atom_in_ranges_from_the_fermi_level": {"−1.5 to 0 eV": 0.62, "−0.3 to 0 eV": 0.28, "0 to 0.3 eV": 0.45, "0 to 1.5 eV": 0.39}, "shares_at_the_fermi_level_percent": {"Ni 3d": 51, "Si 3p": 21, "Sc 3d": 19, "the rest": 9}, "states_at_the_fermi_level_per_eV_per_atom_of_its_element": {"Sc 3d": 0.56, "Ni 3d": 0.26, "Si 3p": 0.18}}, "structure": {"cell": {"a": 9.22, "c": 3.476}, "sites": [["Sc", "2d", "1/3", "2/3", 0.2524], ["Ni", "6g", 0.0573, 0.4376, 0.7483], ["Ni", "6g", 0.1134, 0.2612, 0.2476], ["Si", "1a", 0, 0, 0], ["Si", "6g", 0.1193, 0.7093, 0.7501]], "relaxed_in": "r²SCAN", "starting_structure": "a calculated one from the Alexandria database"}, "ground_state": {"method": "r²SCAN", "program": "our DFT code", "energy_above_hull_meV_per_atom": 12, "magnetic_order": "none"}, "notes_on_the_results": {"notes": ["Within 1.5 eV of the Fermi level the density of states, per eV and atom and averaged over about 0.1 eV, is highest (1.50) at the lower end of that range. Within 1.5 eV of the Fermi level it is lowest (0.24) at the upper end of that range."]}, "run_times": {"this_property": ["Our DFT code, r²SCAN single point with density of states (21 atoms, 250 k-points, 1,539-point k-mesh for the density of states): 1.7 min on 16 vCPUs (Intel Xeon)."]}}